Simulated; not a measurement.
{"fragment": "COOH", "formula": "CHO2", "face": "Mo(110)", "about": "Part of a network of reactions for the thermal atomic layer deposition of Mo on itself. The slab was cut from the crystal at rev-vdW-DF2's lattice (a = 3.149 Å), and is 6.7 Å thick, with its lowest 50% of atoms held. In rev-vdW-DF2's tests of this slab with Cl, CO and an adatom, a finer k-mesh than the energies' moved an energy of adsorption by up to 0.03 eV (1.5%), a wider cell (where the site was the same) by 0.02 eV (0.8%), and more held layers by 0.02 eV (0.9%), where the percentages are of those energies' mean size. ", "method": "Plane-wave PAW DFT. rev-vdW-DF2 made the structures and vibrations, from starts that learned potentials proposed, and r²SCAN+rVV10, optB88-vdW and RPBE are single points on those structures. optB88-vdW is close kin to rev-vdW-DF2, so their agreement shows little, and RPBE has no dispersion, so it binds large fragments too weakly. A star marks what is adsorbed. Each fragment is alone in its cell on a clean face, where a film that grows is crowded and rough. Energies are electronic, with no zero-point energy unless they say so. The slab is Mo64, with its lowest 32 atoms held, in a cell of 1.12 nm² by 22.5 Å, with a dipole correction. Its k-mesh is 2×2 shifted for structures and 3×3 for energies, which are extrapolated from a Gaussian smearing of 0.2 eV. Each energy had a search for lower electronic states. rev-vdW-DF2's also tested for a magnet, and the other methods have spin only where it found one. Free molecules and solids were relaxed in rev-vdW-DF2 too, in cells and meshes of their own, and each method has one cutoff for them and the slab. Atoms count as bonded within 1.22 times the sum of their covalent radii plus 0.1 Å, and hollows of different stacking aren't told apart. Wavenumbers are with the slab held still, so by the reduced mass the stretch of a bond to one of its atoms is too low, by up to about half where that atom is much the lighter.", "search": "The learned potential PET-MAD relaxed 48 starts, which were made by docking it at random sites. It then tried 32 changes to the lowest. Another learned potential relaxed 96 more starts. DFT relaxed 5 of the proposed structures.", "known_errors": ["Against 9 binding energies of H, O and small molecules on Ru, Rh and Ir, derived from measurements, the mean absolute error was 0.33 eV (29% of the mean size) in rev-vdW-DF2, 0.49 (43%) in r²SCAN+rVV10, 0.33 (29%) in optB88-vdW and 0.29 (25%) in RPBE. In rev-vdW-DF2, all of them were too strong. RPBE's error is mostly that of NH₃ and two alkanes, which it binds too weakly or not at all. In rev-vdW-DF2, 7 differences between them of over 0.2 eV (0.61 on average) were 25% off, and 100% had the right sign. So rev-vdW-DF2 missed our pass mark (0.2 eV and 25%, with differences under 50% off and 85% right in sign). Trends between faces are barely tested. No measured case had a halogen, a precursor or a large ligand, or was on Mo or a compound.", "A random 75 early fragments were searched again, about three times as hard and from another seed. In rev-vdW-DF2 that found a state over 0.1 eV lower (3% of a mean formation energy) in 6 of them, by at most 0.8 eV. The larger ones among them had had about 50 to 65 starts on PET-MAD, where later ones have 112."], "first_starts_that_became_something_else_on_PET-MAD": {"CO* + OH*": 3}, "formation_energy_eV": {"reaction": "2 H2O(g) + CH4(g) → COOH* + 3.5 H2(g)", "rev-vdW-DF2": 0.56, "r²SCAN+rVV10": 0.6, "optB88-vdW": 0.51, "RPBE": 1.54, "range": "1.03 eV, 128% of their mean size (0.09 eV without RPBE)", "signs": "agree"}, "in_rev-vdW-DF2": {"bonded": "O to 3 Mo; C to 3 Mo", "bonds_to_the_slab_Å": {"O1–Mo(s)": [2.19, 2.31, 2.31], "C2–Mo(s)": [2.16, 2.4, 2.4]}, "own_bonds_Å": {"O1–C2": 1.37, "C2–O3": 1.35, "O3–H4": 0.98}, "bader_charge_e": -1.01, "bader_charges_e": {"O1": -1.13, "C2": 0.62, "O3": -1.06, "H4": 0.57}, "work_function_eV": {"clean": 4.84, "with_it": 4.74}, "d_band_centre_of_the_bonded_atoms_when_clean_eV": -0.21, "largest_move_of_a_slab_atom_Å": 0.08, "wavenumbers_cm-1": "90 171 172 243 292 418 469 645 926 1140 1237 3571", "poses_and_their_eV_above_it_on_the_structures_mesh": [["O to 3 Mo; C to 3 Mo", 0.0], ["O to 2 Mo; C to 2 Mo", 0.04], ["O to 2 Mo; C to 3 Mo", 0.06]], "structure_Å": "O1 0.00 0.00 1.51; C2 1.11 -0.79 1.63; O3 1.37 -0.97 2.95; H4 2.17 -1.53 3.03; Mo(s) 1.50 0.95 0.03; Mo(s) -0.40 -1.73 0.03; Mo(s) -1.32 0.94 0.04; Mo(s) 2.34 -1.66 0.08"}, "run_times": ["a search for a fragment's poses with the learned potential PET-MAD (68 atoms): 92 s on 16 vCPUs (AMD EPYC).", "relaxations with a learned potential, and not DFT (68 atoms): 10 s on one shared H100.", "rev-vdW-DF2 relaxation of a slab, 6 runs (64 to 68 atoms): 29 to 134 s each on 16 vCPUs (AMD EPYC).", "rev-vdW-DF2 single point on a slab, with a search for lower electronic states, 4 runs (64 to 68 atoms): 19 to 242 s each on 16 vCPUs (AMD EPYC).", "r²SCAN+rVV10 single point on a slab, with a search for lower electronic states, 2 runs (64 to 68 atoms): 113 to 123 s each on 16 vCPUs (AMD EPYC).", "optB88-vdW single point on a slab, with a search for lower electronic states, 2 runs (64 to 68 atoms): 37 to 43 s each on 16 vCPUs (AMD EPYC).", "RPBE single point on a slab, with a search for lower electronic states, 2 runs (64 to 68 atoms): 32 to 45 s each on 16 vCPUs (AMD EPYC).", "rev-vdW-DF2 force constants of an adsorbate by finite differences in the DFT code (68 atoms): 268 s on 16 vCPUs (AMD EPYC)."]}